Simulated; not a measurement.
{"material": "amorphous Ta₉₃Hf₇ oxide", "family": "amorphous high-κ oxides", "design": {"base": "Ta", "second": "Hf", "second_percent": 7, "third": null, "third_percent": 0, "fourth": null, "fourth_percent": 0, "nitrogen": 0}, "nominal_atomic_percent": {"Hf": 2.02, "O": 71.14, "Ta": 26.84}, "method": "One cell of this glass, which learned potentials quenched from the melt and DFT then relaxed. One cell's values scatter about the glass's. Springs kept the hot anions from pairing. So fast a quench leaves more disorder than a real glass has, and the composition may really crystallise or unmix. VASP then calculated the cells in r²SCAN+rVV10 at one k-point, without spin. A cell counts as relaxed if no force is over 0.15 eV/Å. A learned potential proposes how the ions follow a strain or a field, and directions in which it slides are pinned. That can leave one cell's modulus a fifth too high. The moduli are Voigt's averages, an upper bound. Neighbours are counted within 1.32 times the cation's usual distance to its three nearest anions, and their means are over the cations. The mean bond length averages each kind of bond's median. The formation energy is from the elements' crystals and molecules, whose runs had their own cutoff and k-meshes, with no correction. The electrons' responses are plain r²SCAN's. The spectrum is of independent electrons on a finer mesh, with the empty bands raised by HSE06's shift. Tauc's line is fitted where α is 30,000 to 200,000 per cm, and no gap is given where it ends well below the cells' lowest transitions. The index is at 633 nm, from ε∞ in a finite field, with that spectrum's dispersion.", "check_against_measurements": {"summary": "Against measurements on dense films and bulk glasses of oxides and oxynitrides, this method's mean error, and its root-mean-square error in a change, were: density 1% low and 5% (45 cases); Young's modulus 18% low and 21% (29 cases); index 1% high and 3% (34 cases); dielectric constant κ 3% low and 37% (76 cases); Tauc gap 13% low and 23% (31 cases, and 1 with no value). Over amorphous materials of all sorts, they were 1% high and 2% for 50 bond lengths, and 1% high and 13% for 53 coordination numbers. No formation energy or thermal conductivity was compared.", "properties": {"density": {"bar": "met", "least_change_taken_as_resolved": "12%"}, "Young's modulus": {"bar": "missed, with an error in a change of 21% (23% among films), against a bar of 11% and 64% for predicting no change", "least_change_taken_as_resolved": "26%"}, "refractive index": {"bar": "missed, with an error in a change of 4.1% among films, against a bar of 3.5% and 19% for predicting no change", "least_change_taken_as_resolved": "7%"}, "dielectric constant κ": {"bar": "missed, with an error in a change of 37% (45% among films), against a bar of 15% and 90% for predicting no change", "least_change_taken_as_resolved": "57%"}, "Tauc gap": {"bar": "missed, with an error in a change of 23%, against a bar of 9% and 39% for predicting no change", "least_change_taken_as_resolved": "26%"}, "mean bond length": {"bar": "missed, with an error in a change of 2.7% among films, against a bar of 2% and 22% for predicting no change", "least_change_taken_as_resolved": "4%"}, "mean coordination number": {"bar": "missed, with an error in a change of 13% (15% among films), against a bar of 10% and 69% for predicting no change", "least_change_taken_as_resolved": "17%"}}}, "atoms_in_the_cell": {"Hf": 2, "O": 69, "Ta": 26}, "density_g_per_cm3": 8.089, "youngs_modulus_gpa": 122.936, "mean_coordination": 5.857, "mean_bond_length_angstrom": 1.986, "formation_energy_ev_per_atom": -3.087, "bulk_modulus_gpa": 85.561, "shear_modulus_gpa": 48.764, "failures": [], "structure_from_the_learned_potential": {"cubic_cell_side_angstrom": 10.881, "positions_angstrom": {"Hf": [[3.302, 0.096, 4.873], [6.569, 8.569, 0.959]], "O": [[8.841, 8.411, 8.691], [8.55, 0.06, 3.132], [9.69, 5.358, 10.057], [1.031, 6.742, 8.469], [8.156, 7.618, 5.01], [1.717, 9.342, 2.464], [10.39, 9.06, 4.239], [9.351, 2.263, 0.166], [10.494, 4.858, 1.369], [3.657, 4.566, 1.234], [7.386, 8.467, 2.877], [10.543, 10.476, 0.651], [3.991, 4.513, 9.492], [4.517, 0.091, 3.151], [3.593, 4.663, 4.324], [2.877, 2.008, 9.279], [10.679, 2.959, 8.641], [10.736, 7.911, 10.442], [4.963, 2.568, 10.831], [4.666, 10.251, 8.416], [2.072, 1.265, 3.869], [10.355, 3.363, 4.792], [0.508, 9.818, 7.923], [6.259, 5.679, 9.217], [0.057, 7.607, 1.905], [1.601, 4.499, 9.912], [5.303, 2.648, 2.86], [2.809, 0.482, 6.869], [2.635, 6.953, 2.745], [10.466, 4.883, 6.758], [5.372, 4.77, 6.063], [1.042, 3.866, 3.041], [6.888, 4.262, 0.403], [5.834, 6.716, 2.0], [5.179, 10.501, 0.446], [3.306, 5.768, 7.244], [8.625, 6.106, 2.357], [1.122, 2.684, 0.476], [9.123, 10.217, 6.028], [6.342, 8.009, 7.358], [9.022, 2.194, 6.89], [4.176, 2.021, 5.483], [6.743, 10.035, 5.181], [10.552, 1.366, 2.401], [5.438, 6.948, 4.666], [6.765, 2.59, 5.443], [2.315, 9.614, 10.504], [8.497, 5.243, 4.67], [8.688, 3.395, 2.695], [2.641, 6.66, 0.035], [1.871, 3.147, 6.86], [0.326, 1.048, 6.02], [7.95, 10.103, 0.686], [6.13, 8.528, 9.806], [7.968, 7.258, 0.058], [5.225, 2.666, 7.953], [8.235, 6.207, 7.485], [2.327, 7.155, 5.137], [3.098, 1.751, 1.388], [4.338, 9.477, 5.792], [6.873, 0.352, 7.498], [6.998, 1.541, 1.498], [10.461, 7.816, 6.559], [6.376, 4.683, 3.447], [7.473, 3.173, 8.823], [4.482, 8.213, 0.745], [1.722, 9.577, 5.014], [10.829, 6.291, 4.186], [3.675, 7.728, 8.932]], "Ta": [[3.835, 6.462, 1.481], [7.061, 6.599, 3.667], [2.975, 3.253, 10.771], [9.67, 6.512, 0.752], [10.787, 2.949, 6.594], [8.943, 0.667, 1.329], [8.346, 9.547, 4.364], [5.803, 9.701, 6.859], [10.102, 4.645, 3.367], [5.888, 3.831, 9.606], [9.397, 6.244, 6.055], [5.192, 3.492, 4.74], [0.11, 10.122, 6.012], [3.89, 6.093, 5.47], [6.978, 3.435, 2.044], [4.143, 9.245, 9.906], [10.542, 3.611, 10.332], [0.884, 9.136, 0.802], [7.208, 2.133, 7.208], [4.917, 1.059, 1.633], [1.159, 7.933, 3.799], [7.274, 7.234, 8.887], [1.304, 2.147, 2.452], [2.662, 6.034, 9.029], [10.672, 8.194, 8.469], [3.315, 2.118, 7.449]]}}, "structure_relaxed_by_dft": {"cubic_cell_side_angstrom": 10.817, "positions_angstrom": {"Hf": [[3.326, 0.042, 4.814], [6.522, 8.522, 0.935]], "O": [[8.771, 8.423, 8.634], [8.454, 0.109, 3.114], [9.604, 5.337, 9.961], [1.018, 6.745, 8.432], [8.117, 7.6, 4.994], [1.752, 9.293, 2.453], [10.32, 9.052, 4.196], [9.28, 2.263, 0.16], [10.461, 4.835, 1.338], [3.612, 4.527, 1.224], [7.342, 8.43, 2.854], [10.497, 10.434, 0.678], [3.952, 4.46, 9.424], [4.537, 0.021, 3.104], [3.56, 4.59, 4.32], [2.854, 1.929, 9.246], [10.649, 2.925, 8.582], [10.643, 7.884, 10.392], [4.945, 2.542, 10.792], [4.597, 10.251, 8.326], [2.087, 1.227, 3.842], [10.282, 3.367, 4.761], [0.477, 9.852, 7.907], [6.194, 5.648, 9.13], [0.076, 7.564, 1.91], [1.576, 4.464, 9.864], [5.27, 2.6, 2.872], [2.702, 0.404, 6.79], [2.642, 6.903, 2.777], [10.491, 4.903, 6.716], [5.348, 4.744, 6.056], [1.052, 3.878, 3.035], [6.823, 4.294, 0.396], [5.81, 6.669, 1.976], [5.154, 10.433, 0.391], [3.254, 5.71, 7.202], [8.583, 6.062, 2.339], [1.095, 2.645, 0.489], [9.076, 10.213, 5.995], [6.297, 7.9, 7.269], [9.001, 2.186, 6.85], [4.187, 1.92, 5.476], [6.673, 10.027, 5.16], [10.466, 1.389, 2.422], [5.398, 6.915, 4.63], [6.742, 2.543, 5.436], [2.294, 9.583, 10.399], [8.418, 5.216, 4.651], [8.625, 3.367, 2.655], [2.548, 6.642, 0.067], [1.915, 3.104, 6.826], [0.332, 1.101, 5.924], [7.914, 10.033, 0.665], [6.103, 8.518, 9.707], [7.901, 7.199, 0.037], [5.212, 2.601, 7.914], [8.247, 6.177, 7.463], [2.264, 7.093, 5.145], [3.078, 1.724, 1.391], [4.305, 9.342, 5.764], [6.892, 0.283, 7.529], [6.943, 1.54, 1.46], [10.409, 7.834, 6.516], [6.315, 4.65, 3.444], [7.464, 3.148, 8.792], [4.446, 8.153, 0.713], [1.719, 9.502, 4.976], [10.721, 6.276, 4.184], [3.678, 7.665, 8.883]], "Ta": [[3.806, 6.417, 1.478], [7.022, 6.574, 3.656], [2.941, 3.197, 10.708], [9.617, 6.484, 0.728], [10.752, 2.955, 6.566], [8.888, 0.675, 1.318], [8.28, 9.53, 4.351], [5.765, 9.615, 6.84], [10.022, 4.612, 3.334], [5.853, 3.802, 9.535], [9.387, 6.229, 5.996], [5.177, 3.443, 4.742], [0.133, 10.108, 5.98], [3.851, 6.048, 5.445], [6.908, 3.434, 2.02], [4.116, 9.22, 9.828], [10.472, 3.61, 10.269], [0.903, 9.084, 0.799], [7.196, 2.066, 7.202], [4.906, 1.042, 1.606], [1.138, 7.896, 3.791], [7.243, 7.191, 8.823], [1.295, 2.145, 2.462], [2.633, 6.003, 8.99], [10.601, 8.21, 8.419], [3.304, 2.005, 7.407]]}}, "run_times": ["melt and quench on the learned potential PET-MAD-S 1.6 (with VASP's single points, to correct its pressure), 6 runs (97 atoms): 2,884 to 7,104 s each on 4 vCPUs (AMD EPYC, Intel Xeon).", "r²SCAN+rVV10 relaxation in VASP, 6 runs (97 atoms): 416 to 1,579 s each on 16 vCPUs (AMD EPYC, Intel Xeon).", "r²SCAN response to a field in VASP, 4 runs (97 atoms): 1,518 to 3,683 s each on 16 vCPUs (AMD EPYC).", "r²SCAN+rVV10 force constants in VASP, 4 runs (97 atoms): 563 to 816 s each on 16 vCPUs (AMD EPYC).", "r²SCAN+rVV10 elastic constants in VASP, with no result: 801 s on 16 vCPUs (Intel Xeon).", "HSE06 levels in VASP, 4 runs (97 atoms): 226 to 319 s each on 16 vCPUs (AMD EPYC, Intel Xeon).", "r²SCAN optical spectrum in VASP, 4 runs (97 atoms): 452 to 949 s each on 16 vCPUs (AMD EPYC, Intel Xeon).", "r²SCAN+rVV10 elastic constants in VASP, 5 runs (97 atoms): 601 to 1,226 s each on 16 vCPUs (AMD EPYC)."]}